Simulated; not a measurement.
{"formula": "YScRh4Ga2", "space_group": "P4/mmm", "property": "Bader charges", "method": {"name": "r²SCAN, with Bader's analysis of the density", "program": "our DFT code", "known_error": "In our tests on over 100 crystals, our DFT code's and VASP's mean charges of an element differed by 0.01 e in the median, and by about 0.3 e at most, in perchlorates, where our DFT code's match a calculation with all the electrons."}, "notes": ["Sites are numbered by element in the order of the structure's list, and are given only where an element's atoms differ by 0.05 e or more.", "A Bader charge is not an oxidation state: in a salt it's usually smaller, and in an alloy it also counts how the atoms share the space.", "Our own script averages the atoms' charges, and gives any maximum of the density on a bond between two like atoms of a non-metal or metalloid to those atoms.", "Electrons between the atoms, as in an electride, count as an atom's unless the density has a maximum there."], "values": {"mean_charges_e": {"Y": 1.6, "Sc": 1.58, "Rh": -0.93, "Ga": 0.27}, "charges_of_unlike_sites_e": {"Ga1": 0.35, "Ga2": 0.19}, "mean_basin_volumes_Å3": {"Y": 12.5, "Sc": 9.4, "Rh": 19.0, "Ga": 13.6}}, "structure": {"cell": {"a": 4.441, "c": 6.338}, "sites": [["Y", "1a", 0, 0, 0], ["Sc", "1d", 0.5, 0.5, 0.5], ["Rh", "4i", 0, 0.5, 0.2616], ["Ga", "1b", 0, 0, 0.5], ["Ga", "1c", 0.5, 0.5, 0]], "relaxed_in": "r²SCAN", "starting_structure": "a calculated one from the Open Quantum Materials Database"}, "ground_state": {"method": "r²SCAN", "program": "our DFT code", "energy_above_hull_meV_per_atom": 37, "magnetic_order": "none"}, "run_times": {"this_property": ["Our DFT code, r²SCAN single point with Bader charges (8 atoms, 720 k-points): 22 s on 4 vCPUs (AMD EPYC)."]}}